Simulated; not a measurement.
{"formula": "Ba4P3", "space_group": "Pbam", "property": "vacancy", "of": {"defect": "P vacancy", "site": ["P", "4f", 0, 0.5, 0.1014], "charge": 0}, "method": {"name": "r²SCAN+rVV10 supercell, relaxed in a fixed cell", "program": "dft", "known_error": "In 25 pure metals the vacancy's energy was 0.3 eV from the measured one on average and up to 1.1 eV off, and five vacancies other than O's in compounds with a gap were 0.2 to 1.1 eV too low; no alloy or metallic compound was checked, and of magnetic compounds only two oxides, whose O vacancies were 0.3 and 0.9 eV too high."}, "notes": ["It is in a supercell of 112 atoms that repeats every 16.9 Å.", "In the compound the chemical potential of P is at most its element's, and wherever it is lower, the vacancy costs less by as much.", "Only the neutral defect was calculated, though in a crystal with a gap a charged one may cost less.", "An element's sites are numbered in the order in which the structure lists them."], "caution": "The crystal's structure or ground state is in some doubt; see the notes after the results.", "values": {"formation_energy_with_its_atom_put_in_its_element_eV": 2.35, "the_same_with_no_atom_moved_eV": 2.64, "element_as": "black P (space group Cmce; measured enthalpies usually start from red P or else from white P, which lies higher)", "change_of_net_moment_muB": 1.0}, "structure": {"cell": {"a": 12.553, "b": 13.217, "c": 11.294}, "sites": [["Ba", "4e", 0, 0, 0.1827], ["Ba", "4g", 0.1068, 0.2934, 0], ["Ba", "4g", 0.2255, 0.5829, 0], ["Ba", "4h", 0.1227, 0.1296, 0.5], ["Ba", "8i", 0.096, 0.7367, 0.2815], ["Ba", "8i", 0.172, 0.4336, 0.3182], ["P", "4f", 0, 0.5, 0.1014], ["P", "4g", 0.1371, 0.8609, 0], ["P", "4h", 0.0333, 0.5792, 0.5], ["P", "4h", 0.1373, 0.887, 0.5], ["P", "8i", 0.1648, 0.1785, 0.236]], "relaxed_in": "r²SCAN+rVV10", "starting_structure": "a calculated one from the Materials Project"}, "ground_state": {"method": "r²SCAN+rVV10", "program": "dft", "energy_above_hull_meV_per_atom": 0, "magnetic_order": "none"}, "notes_on_the_results": {"notes": ["Of the sites that DFT relaxed, the cheapest is P1.", "Relaxing moves the nearest atom, P, by 0.34 Å outwards.", "The crystal's gap in r²SCAN+rVV10 is 0.94 eV, and the vacancy leaves 1.0 electrons in it, about 0.5 eV above the valence band.", "A learned potential (PET-OMat) gave DFT its first guesses, and found no other low minimum by pushing the atoms around this vacancy. From the undistorted crystal, DFT reached the same energy. Also relaxed: P3, 0.08 eV higher (its largest move is P's 0.63 Å and its highest filled level lies about 1.1 eV above the valence band); P2, 0.71 eV higher (its largest move is Ba's 0.43 Å, its shortest new contact is Ba–P at 3.40 Å and its highest filled level lies about 0.9 eV above the valence band); P5, 0.76 eV higher (its largest move is Ba's 0.24 Å and its highest filled level lies about 1.0 eV above the valence band). A further site was relaxed only with that potential, which can't rule out P4.", "The remaining notes are on the crystal's structure and ground state.", "Learned potentials relaxed some other structures of this formula and put them higher, and DFT didn't calculate them, so one may still be lower.", "At its size, the gap in r²SCAN+rVV10 is typically 20 to 40% too narrow, by our tests, and can be under half the real one."]}, "run_times": {"this_property": ["The learned potential PET-OMat, relaxations of a supercell with a vacancy (111 atoms, 5 defect positions): 51 s on 16 vCPUs (Intel Xeon).", "r²SCAN+rVV10 relaxation in a fixed cell, 13 runs (2 k-points): from 42 s (111 atoms, 5 steps) to 3.6 min (111 atoms, spin-polarised, 4 steps) on 16 vCPUs, summing to 25 min.", "r²SCAN+rVV10 single point, 22 runs: from 18 s (56 atoms, 4 k-points) to 4.1 min (111 atoms, 2 k-points, spin-polarised) on 16 vCPUs (Intel Xeon), summing to 42 min.", "Together these used 18 vCPU-hours.", "Its runs, timed or not, include those on the perfect crystal, but not any shared ones behind its element's energy."]}}